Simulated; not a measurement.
{"formula": "In3AsSe6", "space_group": "P-1", "property": "electric field gradients and quadrupole couplings", "method": {"name": "r²SCAN+rVV10", "program": "dft", "known_error": "In our tests on 74 crystals, 83 quadrupole couplings of various elements lay typically 10% from the measured ones, and within 25% four times in five, though small ones can be far off."}, "notes": ["The gradients are for atoms at rest. Vzz is the tensor's principal value of largest size. A coupling is the size of eQVzz/h, for the isotope's tabulated quadrupole moment Q (Stone, IAEA, INDC(NDS)-0833, 2021). A site's number counts its element's sites in the structure's order.", "Spin–orbit coupling is left out, which can move the gradients at and beside In. In our tests it moved some heavy elements' by next to nothing, and Bi's in Bi₂Se₃ by over half."], "caution": "Some of these results are doubtful; see the notes after them.", "values": {"sites": {"In1": {"Vzz_1e21_V_per_m2": 3.79, "asymmetry": 0.72, "isotope": "115In", "quadrupole_coupling_size_MHz": 70.8, "highest_NQR_line_MHz": 11.3}, "In2": {"Vzz_1e21_V_per_m2": 6.38, "asymmetry": 0.8, "isotope": "115In", "quadrupole_coupling_size_MHz": 119, "highest_NQR_line_MHz": 18.8}, "In3": {"Vzz_1e21_V_per_m2": 2.61, "asymmetry": 0.77, "isotope": "115In", "quadrupole_coupling_size_MHz": 48.7, "highest_NQR_line_MHz": 7.71}, "As": {"Vzz_1e21_V_per_m2": -13.3, "asymmetry": 0.47, "Vzz_axis": "at 29° to its shortest bond (to Se)", "isotope": "75As", "quadrupole_coupling_size_MHz": 99.8, "highest_NQR_line_MHz": 51.7}, "Se1": {"Vzz_1e21_V_per_m2": -7.6, "asymmetry": 0.25}, "Se2": {"Vzz_1e21_V_per_m2": 16.4, "asymmetry": 0.14}, "Se3": {"Vzz_1e21_V_per_m2": 19.8, "asymmetry": 0.29}, "Se4": {"Vzz_1e21_V_per_m2": 12.0, "asymmetry": 0.82}, "Se5": {"Vzz_1e21_V_per_m2": 27.6, "asymmetry": 0.94}, "Se6": {"Vzz_1e21_V_per_m2": -6.85, "asymmetry": 0.76}}}, "structure": {"cell": {"a": 4.043, "b": 11.41, "c": 12.851, "alpha": 108.5, "beta": 92.4, "gamma": 102.27}, "sites": [["In", "2i", 0.0411, 0.1721, 0.1185], ["In", "2i", 0.2369, 0.6769, 0.2775], ["In", "2i", 0.347, 0.6409, 0.6429], ["As", "2i", 0.1261, 0.0899, 0.7663], ["Se", "2i", 0.0459, 0.192, 0.3383], ["Se", "2i", 0.2651, 0.5461, 0.4054], ["Se", "2i", 0.2572, 0.9506, 0.0939], ["Se", "2i", 0.2898, 0.3358, 0.8579], ["Se", "2i", 0.2704, 0.9144, 0.3806], ["Se", "2i", 0.3694, 0.6657, 0.8599]], "relaxed_in": "r²SCAN+rVV10", "starting_structure": "a calculated one from the Alexandria database"}, "ground_state": {"method": "r²SCAN+rVV10", "program": "dft", "energy_above_hull_meV_per_atom": 35, "magnetic_order": "none"}, "notes_on_the_results": {"notes": ["By Löwdin's projections, As's p orbital along the axis of Vzz holds 1.01 electrons, and the two across it 0.86 each on average. These counts move charge from anions to cations, so they compare only between sites with like neighbours, and to about 0.03 electron. In our tests an imbalance of under 0.2 electron followed the gradient poorly.", "Where the asymmetry is near 1, Vzz's sign and axis say little.", "The remaining notes are on the crystal's structure and ground state.", "The crystal's relaxation moved far from the starting structure.", "The crystal's strongest bonds, judged by their lengths, formed layers before its relaxation, and now form a three-dimensional network.", "At its size, the gap in r²SCAN+rVV10 is typically 20 to 40% too narrow, by our tests, and can be under half the real one."]}, "run_times": {"this_property": ["r²SCAN+rVV10 single point with electric field gradients (20 atoms, 90 k-points): 28 s on 16 vCPUs (AMD EPYC).", "r²SCAN+rVV10 single point (20 atoms, 90 k-points): 40 s on 16 vCPUs (AMD EPYC).", "Together these used 18 vCPU-minutes."]}}